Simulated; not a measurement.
{"formula": "Sc2Si2O7", "space_group": "Fd-3m", "property": "point defect", "of": {"defect": "P on Si's site"}, "method": {"name": "r²SCAN supercell at one k-point, searched from several starting structures in PBEsol, corrected for its size, and set against HSE06's band edges", "program": "VASP 6.6.1, with our DFT code for the band edges and the permittivity, and pydefect 0.10.1 for the correction", "known_error": "Twenty donors' levels were 0.15 eV from measured ones on average, but the seven deeper than 0.1 eV were 0.4 off and the worst 1.4; formation energies were 0.5 eV off for Schottky and Frenkel pairs, nearly all in halides, and a like calculation of neutral oxygen vacancies was 0.8 eV off."}, "notes": ["Charges from +1 to −1 were calculated, in a supercell of 88 atoms whose images lie 9.3 Å apart. There, at one mean-value k-point, away from Γ, VASP relaxed ten defect structures with PBEsol, and then, with r²SCAN, the best at each charge that the defect held. A relaxation stops, often at its first step in the second functional, once it is predicted to gain under 4 meV more in the first or 8 meV in the second, and that gain is counted. One that runs out of steps may have up to 50 meV left. The size correction (after Kumagai and Oba) uses a static permittivity of 23.", "The remaining notes are on the crystal's structure and ground state.", "The measured crystal that matches it was made under high pressure, and may be only metastable at normal pressure.", "A real form can lie above another if it is made at high pressure or temperature. DFT can also misrank two forms, as r²SCAN puts rutile above anatase, and hcp Co above bcc.", "The gap in r²SCAN is typically 20 to 30% too narrow, by our tests."], "caution": "Some of these results are doubtful; see the notes after them.", "structure": {"origin_choice": 2, "cell": {"a": 9.286}, "sites": [["Sc", "16c", 0, 0, 0], ["Si", "16d", 0.5, 0.5, 0.5], ["O", "8a", 0.125, 0.125, 0.125], ["O", "48f", 0.4261, 0.125, 0.125]], "relaxed_in": "r²SCAN", "starting_structure": "a measured one from the Crystallography Open Database"}, "values": {"host_band_gap_eV": 5.67, "stable_charges": [1], "further_charges_may_be_stable": true, "transition_levels": [], "formation_energy_with_fermi_level_at_valence_band_top_eV": {"+1": -1.96}, "formation_energy_with_fermi_level_in_mid_gap_eV": 0.88, "growth_for_these_energies": {"favours_the_defect": "most", "chemical_potentials_from_elements_at_0_K_eV": {"P": 0.0, "Si": -1.63}, "in_equilibrium_with": ["the phases into which the crystal would decompose, in its place", "elemental P", "solid SiO₂ from the Materials Project", "solid Sc₂SiO₅ from the Materials Project", "solid ScPO₄ from the Materials Project"]}}, "ground_state": {"method": "r²SCAN", "program": "our DFT code", "energy_above_hull_meV_per_atom": 68, "magnetic_order": "none"}, "notes_on_the_results": {"notes": ["Aligned by the mean electrostatic potential, HSE06's valence-band top lies 0.78 eV below r²SCAN's, and its conduction-band bottom 0.55 eV above r²SCAN's, whose gap is 4.35 eV with the supercell's settings. Unless it is said below, a deep level stays put while those edges move, so its depth changes by that edge's shift.", "It isn't known whether the defect can turn negative.", "At a charge of +1, it has 6 O at 1.72 Å, where Si had 6 O at 1.78 Å. At a charge of 0 the defect has the localised electron. 72% of its orbital is on one Sc, with 6% on another Sc nearby. The first Sc's 8 bonds to O, of 2.01 to 2.39 Å, change by between −0.04 and +0.10 Å.", "At a charge of −1 it or the atoms near it can rearrange, but the best such structure that was found misses being stable by 0.16 eV where it comes nearest: it has 3 O at 1.71 Å, where Si had 6 O at 1.78 Å (of which 3 O are now 2.17 Å away).", "These energies put the crystal 37 meV per atom above its competing phases of other formulas, so it is taken as level with them, which narrows the chemical potentials' range or fixes them.", "The following capture's numbers are only for information, and aren't settled, since the energy of one of its two charges isn't. At a charge of 0 the defect can capture a hole from the valence-band top, which frees 4.96 eV. The atoms then move, by 1.3 amu^½ Å in mass-weighted distance, and give 0.81 eV to phonons, so the emission peaks at 4.16 eV. Of that relaxation, 0.35 eV is the correction for the cell's size, mostly for the ions' polarisation beyond it. The motion and its forces are only those within the cell. By the forces that set off that motion, the phonons' mean energy is 78 meV, and so the Huang–Rhys factor is 10. That makes the band 0.59 eV wide at half its height in the cold, and 0.62 eV at 300 K. The two states' parabolas cross 5.4 eV up, which is the classical barrier to capture without light. Any error in HSE06's gap passes into these energies.", "An electron traps itself beside it by 0.71 eV, and in the perfect crystal by 0.60 eV, so the defect hardly binds it, and the energy and levels at a charge of 0 aren't counted.", "These numbers aren't settled, and are only for information. With the Fermi level at the valence-band top, the formation energy came out at 3.00 eV at a charge of 0 and 8.84 eV at −1. A localised carrier's energy is from an orbital of the distorted cell without it, and moves with its band edge from r²SCAN to HSE06. Counted from the valence-band top, the runs put the level (+1/0) at 4.96 eV.", "O₂ is taken as no richer than at 1000 K and 1 bar, and all else is at 0 K. With the Fermi level less than 1.96 eV above the valence-band top its energy is below zero, so it would form until it had pushed the Fermi level back.", "Only the nearest neighbours are listed, so longer bonds may be left out. HSE06 often makes so wide a gap too narrow, by a few tenths of an eV or, in the widest, by over 2 eV, so levels may lie further from one edge or both than is given, and one just inside the true gap may be missed. The edges' error also passes into the formation energies of charged states, and of those with a shallow or localised carrier.", "The remaining notes are on the crystal's structure and ground state.", "The crystal lies 68 meV per atom above another structure of this formula, a measured one (COD 1528085) in space group C2/m."]}, "run_times": {"this_property": ["Our DFT code, r²SCAN single point (22 atoms, 4×4×4 k-mesh): 7 s on 4 vCPUs (AMD EPYC).", "Our DFT code, HSE06 single point with band energies (22 atoms, 3×3×3 k-mesh, bands at 3 k-points): 28 s on 16 vCPUs (AMD EPYC).", "Our DFT code, r²SCAN single point with band energies (22 atoms, 5×5×5 k-mesh, bands at 4 k-points): 4 s on 4 vCPUs (Intel Xeon 6975P-C).", "Our DFT code, r²SCAN DFPT Γ-point phonons, permittivity and Born charges with their ground state (22 atoms, 4×4×4 k-mesh, further k-points of its own for the field's response): 33 s on 16 vCPUs (AMD EPYC).", "pydefect, finite-size charge corrections, 13 runs: 2 to 3 s each on 4 vCPUs (AMD EPYC), summing to 30 s.", "Its runs, timed or not, include those on the perfect crystal, and any on an element, but not those behind its hull of competing phases."]}}